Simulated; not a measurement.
{"formula": "TlAuSnS3", "space_group": "P2_1/m", "property": "spin–orbit splittings at the band edges", "method": {"name": "r²SCAN with spin–orbit coupling", "program": "dft", "known_error": "In our tests on 11 semiconductors with no atom heavier than tellurium, r²SCAN's split-off energies were typically 5% under the measured ones (in Carrier and Wei, arXiv:cond-mat/0403409), while its gaps are usually too narrow, and its spin splittings have had only one test against measurement (Sakano et al., arXiv:1205.3005)."}, "notes": ["The bands, and so the gap, were made self-consistent with spin–orbit coupling, with no atom moved.", "The crystal has an inversion, which with time reversal keeps every level twofold, so no band's spins are split.", "Coordinates of k are in the reciprocal axes of the conventional cell.", "The remaining notes are on the crystal's structure and ground state.", "Without spin–orbit coupling, a narrow gap in r²SCAN+rVV10 of a compound of Sb, Te, Hg or Tl can be too wide as well as too narrow."], "structure": {"cell": {"a": 8.799, "b": 3.796, "c": 9.777, "beta": 111.12}, "sites": [["Tl", "2e", 0.2048, 0.25, 0.1793], ["Au", "2e", 0.5549, 0.25, 0.9021], ["Sn", "2e", 0.8442, 0.25, 0.3383], ["S", "2e", 0.3558, 0.25, 0.67], ["S", "2e", 0.8173, 0.25, 0.0769], ["S", "2e", 0.9328, 0.25, 0.6181]], "relaxed_in": "r²SCAN+rVV10", "starting_structure": "a calculated one from the Open Quantum Materials Database"}, "values": {"r²SCAN_gap_without_the_coupling_eV": 0.94, "r²SCAN_gap_with_the_coupling_eV": 0.88, "valence_top_at": "near k = (0, 0.11, 0)", "conduction_bottom_at": "near k = (0, 0.4, 0)", "valence_spin_splitting_meV": 0, "valence_spin_splitting_coefficient_α_eV_Å": 0, "conduction_spin_splitting_meV": 0, "conduction_spin_splitting_coefficient_α_eV_Å": 0}, "ground_state": {"method": "r²SCAN+rVV10", "program": "dft", "energy_above_hull_meV_per_atom": 55, "magnetic_order": "none"}, "notes_on_the_results": {"notes": ["Without the coupling, neither edge is a threefold level that lies clear of the other bands, so no split-off energy is given."]}, "run_times": {"this_property": ["r²SCAN single point, 2 runs (12 atoms): 14 s (36 k-points) and 43 s (120 k-points) on 4 vCPUs (Intel Xeon).", "r²SCAN single point with band energies, 3 runs (12 atoms, 72 k-points): from 5 s (bands at 56 k-points) to 17 s (bands at 142 k-points) on 16 vCPUs, summing to 32 s.", "r²SCAN+SOC single point with band energies (12 atoms, 63 k-points, with a search for the band edges over many further k-points): 24 s on 16 vCPUs (Intel Xeon).", "Together these used 19 vCPU-minutes."]}}